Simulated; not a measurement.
{"formula": "YAu2", "space_group": "I4/mmm", "property": "relaxed structure and ground state", "method": {"name": "r²SCAN0", "program": "dft", "in_general": "The crystal is relaxed with density functional theory in a plane-wave PAW code, using r²SCAN0, a hybrid of r²SCAN with a quarter of exact exchange, with spin. DFT starts from a learned potential's guess (PET-MAD or PET-OMat) where that lies near the starting structure, and from the starting structure too where the guess goes far. A few collinear magnetic orders are tried wherever a moment survives, and the relaxation keeps the starting symmetry unless such an order lowers it. All this is at 0 K, for perfectly ordered crystals, without zero-point energy, spin–orbit coupling, a Hubbard U or long-range dispersion forces. Here r²SCAN relaxes each crystal first and searches its magnetic orders. r²SCAN0 then relaxes it again on a coarser k-mesh, and its energy is corrected to the usual mesh by the change that r²SCAN shows between the two. In HSE06, where we tested it, that leaves an error of about 2 meV per atom in an insulator, and up to 20 in a metal. Where both functionals give a crystal no moments and a gap of over 0.15 eV, and r²SCAN shows that the coarser mesh displaces its structure, that is corrected in the same way."}, "notes": ["r²SCAN0 began from r²SCAN's result, and ran on a coarser k-mesh. Its energy is corrected to the usual mesh by the change that r²SCAN shows between the two, which in a metal leaves it uncertain by 5 to 20 meV per atom."], "values": {"volume_Å3_per_atom": 20.69, "density_g_per_cm3": 12.92, "formation_energy_eV_per_atom": -0.922, "band_gap_eV": 0.0, "magnetic_order": "none"}, "structure": {"cell": {"a": 3.714, "c": 9}, "sites": [["Y", "2a", 0, 0, 0], ["Au", "4e", 0, 0, 0.3347]], "relaxed_in": "r²SCAN0", "starting_structure": "a calculated one from the Materials Project", "before_relaxation": {"space_group": "I4/mmm", "cell": {"a": 3.723, "c": 9.031}, "sites": [["Y", "2a", 0, 0, 0], ["Au", "4e", 0, 0, 0.3349]]}}, "notes_on_the_results": {"notes": ["Relaxed YAu₂: space group I4/mmm, 3 atoms in the primitive cell, 20.69 Å³ per atom, 12.92 g/cm³", "Neighbours: Y has 10 Au (2 at 3.01 and 8 at 3.02 Å). Au has 5 Au (1 at 2.97 and 4 at 3.04 Å) and 5 Y (1 at 3.01 and 4 at 3.02 Å). The shortest Y–Y distance is 3.71 Å.", "Formation energy: −0.922 eV per atom, from hcp Y (space group P6_3/mmc, antiferromagnetic in the lowest state that our search found in r²SCAN0, unlike the real metal) and fcc Au (space group Fm-3m).", "Magnetism: no moments. No lower state with moments came from a search in r²SCAN.", "r²SCAN had relaxed the crystal to 20.87 Å³ per atom.", "Band gap (r²SCAN0): none, so it is a metal."]}, "run_times": {"this_calculation": ["r²SCAN single point, 6 runs (3 atoms): from 3 s (147 k-points, spin-polarised) to 12 s (3,888 k-points) on 4 vCPUs, summing to 36 s.", "r²SCAN relaxation, 2 runs (3 atoms, 4 steps): 6 s (576 k-points) and 23 s (3,888 k-points) on 4 vCPUs (Intel Xeon 6975P-C).", "r²SCAN0 relaxation (3 atoms, 432 k-points, 4 steps): 76 s on 16 vCPUs (AMD EPYC).", "Together these used 25 vCPU-minutes."]}}